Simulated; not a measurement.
{"formula": "CaIn6Bi2", "space_group": "C2/m", "property": "Bader charges", "method": {"name": "r²SCAN+rVV10, with Bader's analysis of the density", "program": "our DFT code", "known_error": "In our tests on over 100 crystals, our DFT code's and VASP's mean charges of an element differed by 0.01 e in the median, and by about 0.3 e at most, in perchlorates, where our DFT code's match a calculation with all the electrons."}, "notes": ["Sites are numbered by element in the order of the structure's list, and are given only where an element's atoms differ by 0.05 e or more.", "A Bader charge is not an oxidation state: in a salt it's usually smaller, and in an alloy it also counts how the atoms share the space.", "Our own script averages the atoms' charges, and gives any maximum of the density on a bond between two like atoms of a non-metal or metalloid to those atoms.", "Electrons between the atoms, as in an electride, count as an atom's unless the density has a maximum there.", "The values leave out spin–orbit coupling."], "caution": "The crystal's structure or ground state is in some doubt; see the notes after the results.", "structure": {"cell": {"a": 13.482, "b": 4.573, "c": 8.339, "beta": 89.28}, "sites": [["Ca", "2a", 0, 0, 0], ["In", "4i", 0.1509, 0, 0.7008], ["In", "4i", 0.189, 0, 0.3549], ["In", "4i", 0.3199, 0, 0.0399], ["Bi", "4i", 0.4559, 0, 0.7167]], "relaxed_in": "r²SCAN+rVV10", "starting_structure": "a calculated one from the Alexandria database"}, "values": {"mean_charges_e": {"Ca": 1.33, "In": -0.03, "Bi": -0.57}, "charges_of_unlike_sites_e": {"In1": -0.04, "In2": 0.11, "In3": -0.16}, "mean_basin_volumes_Å3": {"Ca": 14.9, "In": 27.6, "Bi": 38.2}}, "ground_state": {"method": "r²SCAN+rVV10", "program": "our DFT code", "energy_above_hull_meV_per_atom": 65, "magnetic_order": "none"}, "notes_on_the_results": {"notes": ["The remaining notes are on the crystal's structure and ground state.", "The crystal's relaxation moved far from the starting structure."]}, "run_times": {"this_property": ["Our DFT code, r²SCAN+rVV10 single point with Bader charges (9 atoms, 384 k-points): 21 s on 16 vCPUs (Intel Xeon)."]}}